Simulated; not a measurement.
{"formula": "TaVBr6", "space_group": "P-31m", "property": "Bader charges", "method": {"name": "r²SCAN+U+rVV10 (U = 1 eV on V), with Bader's analysis of the density", "program": "our DFT code", "known_error": "In our tests on over 100 crystals, our DFT code's and VASP's mean charges of an element differed by 0.01 e in the median, and by about 0.3 e at most, in perchlorates, where our DFT code's match a calculation with all the electrons."}, "notes": ["A Bader charge is not an oxidation state: in a salt it's usually smaller, and in an alloy it also counts how the atoms share the space.", "Our own script averages the atoms' charges, and gives any maximum of the density on a bond between two like atoms of a non-metal or metalloid to those atoms.", "The values leave out spin–orbit coupling.", "The remaining notes are on the crystal's structure and ground state.", "The magnetic orders were compared without spin–orbit coupling, which is strong on Ta, and can change which is lowest.", "r²SCAN+U+rVV10 can choose the wrong magnetic order, or give one to a crystal that really has none."], "caution": "The crystal's structure or ground state is in some doubt; see the notes after the results.", "structure": {"cell": {"a": 6.595, "c": 6.094}, "sites": [["Ta", "1a", 0, 0, 0], ["V", "1b", 0, 0, 0.5], ["Br", "6k", 0.318, 0, 0.2429]], "relaxed_in": "r²SCAN+U+rVV10 (U = 1 eV on V)", "starting_structure": "a calculated one, made by putting other elements into a structure from the Materials Project or the Crystallography Open Database and relaxing it with the learned potential PET-OMat"}, "values": {"mean_charges_e": {"Ta": 1.98, "V": 1.34, "Br": -0.55}, "mean_basin_volumes_Å3": {"Ta": 13.1, "V": 11.4, "Br": 34.1}}, "ground_state": {"method": "r²SCAN+U+rVV10", "program": "our DFT code", "energy_above_hull_meV_per_atom": 39, "magnetic_order": "antiferromagnetic", "kind_of_order_is_decided_in_this_method": false}, "notes_on_the_results": {"notes": ["The remaining notes are on the crystal's structure and ground state.", "The magnetic order is undecided, since the lowest states are too close to rank with confidence.", "The crystal has moments on Ta, which has no U, and in our tests on such compounds the gap in r²SCAN+U+rVV10 was typically a third of HSE06's."]}, "run_times": {"this_property": ["Our DFT code, r²SCAN+U+rVV10 single point with Bader charges (16 atoms, 90 k-points, spin-polarised): 42 s on 16 vCPUs (Intel Xeon)."]}}